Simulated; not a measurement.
{"formula": "Rh2FeSi", "space_group": "I4/mmm", "property": "magnetocrystalline anisotropy and orbital moments", "method": {"name": "r²SCAN with spin–orbit coupling, in the projected form, by second variation, summed by tetrahedra", "program": "dft", "known_error": "On 20 ferromagnetic metals in our tests, given their measured structures and orders, it had the measured easy direction for 16 and the anisotropy constant within a factor of two for 10, but another order can reverse its sign. r²SCAN has no unique form for spins that can tilt. On 60 random magnets with small cells, in the DFT code but with smearing, older PAW data and coarser k-meshes, the spin–orbit part in its multicollinear form, which we trust less, differed from the projected form's by a median of 21%, and had the other sign for 6. In the projected form, second variation came within 10% of self-consistent runs for 56 of the 58 of those that had both."}, "notes": ["The anisotropy is for 0 K, and includes the dipolar energy. We haven't tested the orbital moments against measurements.", "The remaining notes are on the crystal's structure and ground state.", "r²SCAN puts the magnetic metals Cr, Fe and Co too low in energy beside many of their compounds, so one that has been made can seem unstable, most of all where that element is among its competing phases.", "r²SCAN can give a metal moments that are too large, or that the real one lacks, and can choose the wrong order."], "caution": "The crystal's structure or ground state is in some doubt; see the notes after the results.", "structure": {"cell": {"a": 3.958, "c": 6.592}, "sites": [["Rh", "4d", 0, 0.5, 0.25], ["Fe", "2a", 0, 0, 0], ["Si", "2b", 0, 0, 0.5]], "relaxed_in": "r²SCAN", "starting_structure": "a calculated one from the Alexandria database"}, "values": {"anisotropy_constant_MJ_per_m3": -1.78, "anisotropy_energy_meV_per_magnetic_atom": -0.57, "easy_plane_at_right_angles_to": "c", "direction_is_clear_of_the_k_point_error": true, "field_that_turns_it_out_of_the_plane_T": 4.8, "spin_magnetisation_T": 0.92, "orbital_moments_μB": {"spins along c": {"Rh": 0.025, "Fe": 0.057}, "spins along a": {"Rh": 0.022, "Fe": 0.054}}}, "ground_state": {"method": "r²SCAN", "program": "dft", "energy_above_hull_meV_per_atom": 51, "magnetic_order": "ferromagnetic"}, "notes_on_the_results": {"notes": ["Spin–orbit coupling is added to the collinear state by second variation. In r²SCAN the spin moments within atomic spheres are Rh 0.43, Fe 3.29 μB. The magnetic atoms are taken to be those of Fe.", "The spins lie in the plane at right angles to c. Along c they cost 0.57 meV per magnetic atom more, so K = −1.78 MJ/m³, to within about 0.03 from the k-points and how they are summed.", "In meV per magnetic atom, the energy along a less that along c is made of −0.56 from spin–orbit coupling in second variation with smearing, −0.02 from removing the smearing and +0.01 from the dipolar fields between the atoms (without a sample's shape). Half the change in each element's spin–orbit energy is Rh −0.57, Fe +0.00, Si −0.01. That splits what two elements cause together equally between them, and would add up to the first part if second order were exact.", "Orbital moments are means over a site's atoms, projected on orthogonalised (Löwdin) atomic orbitals, in second variation, and positive where parallel to the atom's spin.", "As a magnet it has no easy axis, and so no magnetic hardness.", "The dipolar part is summed over the spin density of the run without spin–orbit coupling. It leaves out each atom's field on itself, taking an atom to be all the points that lie nearest to it.", "In its projected form, r²SCAN sees the spin density only along the direction that is being tested, so a tilt of the spins away from that direction has no exchange field.", "The finest k-mesh has 6,912 points. The directions' energies are summed on it by tetrahedra, which have no smearing but converge more slowly with the k-mesh. The density, the spin and orbital moments and the elements' shares have a Gaussian smearing of 0.1 eV. The PAW data and the cutoff, of 561 eV, are the defaults of the DFT code.", "The remaining notes are on the crystal's structure and ground state.", "Learned potentials relaxed some other structures of this formula and put them higher, and DFT didn't calculate them, so one may still be lower."]}, "run_times": {"this_property": ["r²SCAN single point (4 atoms, 864 k-points, spin-polarised): 12 s on 4 vCPUs (Intel Xeon).", "NumPy and SciPy, dipolar sum over the spin density: 2 s on 4 vCPUs (Intel Xeon).", "r²SCAN single point with force-theorem magnetic anisotropy, continued from the converged state (4 atoms, 864 k-points, 6,912-point k-mesh for the non-self-consistent bands, spin-polarised): 1.8 min on 4 vCPUs (Intel Xeon).", "Together these used 8.1 vCPU-minutes."]}}